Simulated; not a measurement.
{"formula": "ZnGeP2", "space_group": "I-42d", "property": "the optical frequencies, with the atoms that move in each", "method": {"name": "lattice dynamics at Γ, starting from the crystal as relaxed in revPBE", "program": "our DFT code", "run_in": "revPBE", "as_run": ["Our DFT code calculated the vibrations at Γ by perturbation theory in revPBE, for the relaxed crystal."], "in_general": "The harmonic frequencies at the zone centre of the primitive cell are calculated in the ground state's own method and magnetic order, for a metal or an insulator. They leave out the longitudinal shift, anharmonicity and the rest of the zone, so they can't show that a crystal is stable. Against 15 or more crystals' measurements, r²SCAN's and HSE06's highest frequency was typically 2 or 3% off, more if soft. Our DFT code gives the force constants, or VASP the forces on displaced atoms, from which our own scripts take them. The scripts impose the crystal's symmetry and the acoustic sum rule, and find the modes."}, "notes": ["Our DFT code calculated the vibrations at Γ by perturbation theory in revPBE, for the relaxed crystal."], "values": {"lowest_optical_vibration_at_Γ_in_cm⁻¹": 95, "highest_vibration_at_Γ_without_the_longitudinal_shift_in_cm⁻¹": 366}, "structure": {"cell": {"a": 5.539, "c": 10.909}, "sites": [["Zn", "4a", 0, 0, 0], ["Ge", "4b", 0, 0, 0.5], ["P", "8d", 0.2544, 0.25, 0.125]], "relaxed_in": "revPBE", "starting_structure": "a measured one from the Crystallography Open Database"}, "notes_on_the_results": {"notes": ["Optical vibrations at Γ in cm⁻¹, each with the element that has the largest share of its kinetic energy: 95 (×2, 64% Zn), 114 (49% Zn), 116 (67% Zn), 135 (×2, 53% Ge), 191 (×2, 52% Zn), 231 (67% Ge), 300 (100% P), 303 (100% P), 306 (×2, 81% P), 319 (75% P), 336 (100% P), 339 (×2, 73% P), 351 (×2, 73% P), 357 (87% P), 366 (82% P). In a polar crystal these are the transverse frequencies.", "Each element's frequency in cm⁻¹, if one of its atoms moved in every primitive cell, all in step, with the other atoms held, as a root mean square over sites and directions: Zn 162, Ge 208 and P 304. The root mean square of all the frequencies at Γ, with the three acoustic ones as zero, is 252 cm⁻¹."]}, "run_times": {"this_calculation": ["Our DFT code, revPBE DFPT Γ-point phonons with their ground state (8 atoms, 147 k-points): 70 s on 16 vCPUs (Intel Xeon)."]}}